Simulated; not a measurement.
{"formula": "Cr2Pd9Cu", "space_group": "P4/mmm", "property": "altermagnetism and spin splitting", "method": {"name": "r²SCAN", "program": "dft", "known_error": "Its classing of a given order agreed with a second analysis for all 137 antiferromagnets in our tests, so it is as sure as the calculated order and structure."}, "notes": ["The remaining notes are on the crystal's structure and ground state.", "r²SCAN puts the magnetic metals Cr, Fe and Co too low in energy beside many of their compounds, so one that has been made can seem unstable, most of all where that element is among its competing phases.", "r²SCAN can give a metal moments that are too large, or that the real one lacks, and can choose the wrong order."], "structure": {"cell": {"a": 3.879, "c": 11.602}, "sites": [["Cr", "2g", 0, 0, 0.3308], ["Pd", "1c", 0.5, 0.5, 0], ["Pd", "2e", 0, 0.5, 0.5], ["Pd", "2h", 0.5, 0.5, 0.3321], ["Pd", "4i", 0, 0.5, 0.1643], ["Cu", "1a", 0, 0, 0]], "relaxed_in": "r²SCAN", "starting_structure": "a calculated one from the Alexandria database"}, "values": {"is_altermagnet": false, "largest_spin_moment_within_a_sphere_μB": 3.38}, "ground_state": {"method": "r²SCAN", "program": "dft", "energy_above_hull_meV_per_atom": 6, "magnetic_order": "antiferromagnetic"}, "notes_on_the_results": {"notes": ["In the calculated order, spins are opposed in all of the Cr–Cr pairs at 3.88 Å and in all at 3.93 Å. The real crystal's pattern can be another.", "It isn't an altermagnet, since a translation takes one spin's atoms to the other's, which makes the two spins' bands the same at every k-point. None of the orders that were searched is one."]}}